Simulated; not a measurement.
{"film": "amorphous In–Ga–Zn oxide (In:Ga:Zn = 3:2:1)", "defect": "a proton", "series": "Protons in whole cells of amorphous In–Ga–Zn oxides, from film to film", "method": "Plane-wave PAW DFT in our DFT code, at the one k-point (¼, ¼, ¼) and at the film's own fixed lattice. r²SCAN found the structures, with the middle of a smooth cutoff at 330 eV in the searches and then at 540 eV. HSE06, DD-PBE0 and HISS are single points at those structures, at 510 eV. DD-PBE0 has 1/ε∞ = 0.267 of exact exchange, by the film's calculated ε∞, and HISS is a double range-separated hybrid. An even number of electrons was relaxed without spin, and then tested for a lower magnetic state in r²SCAN, but not in the hybrids. \"HSE06, relaxed\" has each structure converged again in HSE06. The search alone was at the k-point (½, ½, ½). A site is named by the metals about its O in the perfect film. The proton was relaxed from three starts on every O, and from more on the lower ones, with no anneal of the film. The hydride was relaxed in holes throughout the cell, and again about the lowest. A minimum or a hop wasn't kept if its atoms that move over 0.5 Å are 20 or more, and form a chain across the cell, and so join their own images. A glass can relax for good when it's disturbed. So at low or limiting minima the defect was undone and the film relaxed, and any gain of over 0.05 eV was added back there, and at each minimum that is nearer to that film than to the first. That test can miss a gain, so a low site may still owe some of its depth to one. It can also find a gain that a form hadn't taken, which puts that form too high. H⁻ was also searched at a few single sites of the same cell, at (¼, ¼, ¼) and with its hops. The lowest of those forms count too where, after tests for a chain and for a gain, they lie clearly under the others in r²SCAN or in a hybrid's single point. At −1, H was also searched throughout the cell as a hydroxyl beside two electrons that metals trap, mostly by drawing two metals together as the O between them made way. That search was at (¼, ¼, ¼), and passed over any form whose undoing left the glass itself lower. Each such form has its own correction for images. It had no hops, so how fast it arises is unknown. Hops between those minima were then tried in rounds, the likeliest to carry the flow first, by nudged elastic bands or from guessed saddles, and each saddle was converged and relaxed down both sides. It gets the lesser of their gains, and lies no lower than either. A converged elastic band also joins its own ends, at its top, and a low one that failed to was run longer, with twice the images. A band can step over a narrow saddle or a gain, or pass through a minimum or a hop that spans the cell, and so may join its ends too low. The search paired only minima whose O lie within 3.5 Å in the perfect film, and tried at most two hops between two O. But the film can shift two O together, so a last stage also allowed pairs whose O lie further apart, and any hop that was guessed to be low. It tried those that were likely to lower the way across, in up to six rounds. The long-range barrier is the top of the lowest way that was found from a site to its own periodic image, over the cell's lowest site, without the zero-point energy. The diffusivity D is that of one defect in equilibrium on the whole periodic network, as the mean of three axes. The search aims at the lowest way in any direction, so D is often that of one channel, which repeats from cell to cell. Rates are from harmonic transition-state theory with quantum modes and no thermal expansion, times Skodje and Truhlar's tunnelling factor for a parabolic barrier. A prefactor is one saddle's rate divided by exp(−barrier/kT), so it includes the zero-point energy, which the barrier leaves out. Every method's rate has r²SCAN's prefactor, in which any other mode within 15 cm⁻¹ of zero counts as 15. The modes are the whole cell's, at the search's settings. A site's share of the time includes its vibrations' free energy, and a rate from the lowest site counts only for that site's share. Only the sites and saddles that matter most were converged at 540 eV, and have their own hybrids and modes. The rest keep the search's energies, moved as those moved on average, though a hybrid can reorder them by a few tenths of an eV. A linear fit of ours, of the hybrids' energies to interatomic distances, then picked any further minima of charge +1 that a hybrid might put under the lowest, and up to three of those were converged too. One was passed over if it lay in another relaxed film, or if its own or a neighbour's undoing showed a gain in r²SCAN, or by that fit one of over half its depth in a hybrid. No value is the fit's. It also picked saddles to converge, where their assumed heights made a hybrid's way across seem too low or too high. A step's free energy is never taken as lower than that of either end. Where unconverged minima more than halved D in that way, the weightiest were converged too. A missed hop would make D too low, and a missed deeper site too high. A real film also has rarer and deeper sites than one cell, and other defects that trap, so fewer defects should move more slowly there. A formation energy has the Fermi level at the same method's conduction edge, with the atoms at rest, counts O from ½O₂ and H from ½H₂, and has Kumagai and Oba's correction for a charge's images, as the mean over the cell's converged structures at that charge. The level is the Fermi level at which the lowest forms that were found at the two charges tie, wherever they lie in the cell. It's counted from that edge, so one in the gap is negative. D at the edge is for the Fermi level at the conduction edge, if the proton freely becomes the cell's lowest hydride or, where that was searched, its lowest hydroxyl beside two trapped electrons, which are assumed not to move. It counts H's own three modes in each. A hydride can in fact hop, which may raise it by several decades where the (+1/−1) level is in the gap, while a lower form at −1 would lower it. In, Ga and Zn count as bonded to O within 2.65, 2.35 and 2.5 Å, and to H within 2.45, 2.2 and 2.25. A bond to O is broken or made if it passes that by 0.15 Å on both sides. Each quantity is over those cells that have it.", "film's_making": "The film is modelled by 8 cubic, periodic and stoichiometric cells of 174 atoms, with no surface and no hydrogen of their own. A learned potential cooled each from a melt, at 10 K/ps from 1,900 to 700 K, at no pressure. r²SCAN relaxed the cells to zero pressure, though a cube keeps a shear stress of about 1 GPa, and aged them: it put a vacancy (neutral, and +2) or a proton at each O, or a hydride beside each metal atom, relaxed, undid that and relaxed again, and kept any form that was over 0.04 eV lower with no O–O or metal–metal bond. A wider search can still find lower ones. A sputtered or ALD film isn't made so, and its structure may differ.", "known_errors": {"sites": "In six cells of different compositions, r²SCAN's search for the proton went on with more starts at every O and about 70% more hops, which lowered the lowest site in one, by 0.06 eV. An anneal by a learned potential, of 32 ps at up to 900 K, then led to a deeper site in two, by 0.12 and 0.18 eV (9 and 15% of the long-range barrier), or in all six, by up to 0.5, if changes that span the cell count. None of those cells was of lowered density. Some of a site's depth in a hybrid may be a gain of the film's that r²SCAN lacks. The remaining tests were of defects at single sites in such films. Forms in five compositions were relaxed again in cells eight times as large, in r²SCAN at the lower cutoff and with no new search. Some bare vacancies then gave their electrons to the band, and fell by 0.4 to 1.5 eV (30% of r²SCAN's gap or more), so the small cell can hold forms that a film wouldn't. They were all three neutral ones whose filled level lay within 0.3 eV of the conduction edge, three of 13 from there to 0.7, and seven of nine at +1 within 0.6, but none of 13 deeper forms. With electrons kept at the defect, 39 levels moved by 0.05 eV (root mean square; 4% of that gap), and 81 formation energies by 0.06, but 20 others, in which more than five atoms move over 0.5 Å, by 0.18 (15%). At the same structures, 16 r²SCAN levels differed in VASP by 0.04 eV, and 40 formation energies by 0.07 (root mean squares; 3 and 5% of the gap). From each method's conduction edge, 29 levels lay on average 0.57 eV higher in r²SCAN than in the RPA with G₀W₀'s edge, and 0.40 higher in HSE06 (19 and 14% of G₀W₀'s gap). DD-PBE0's and HISS's differed from the RPA's by 2 and 5% of it (root mean squares), though their gaps are 17% wider. Those tests were made before the hydroxyl was searched at −1. With about twice the starts its energy stayed within 0.05 eV at 17 of 24 sites, fell at six, by up to 0.3 eV (about 25% of r²SCAN's gap), and rose at one, by 0.4. A site then also starts from the whole cell's other minima, which lowered about one in eight, by a median of 0.3 eV and up to 1.2. Others may be missed by as much. In cells eight times as large, 20 forms with two electrons trapped beside one H were relaxed again too. Five of the nine whose filled level lay over r²SCAN's conduction edge or within 0.3 eV of it gave them to the band, but none of 11 deeper ones. With their electrons kept, their levels moved by 0.05 eV (root mean square; 3% of r²SCAN's gap). With the hydroxyl, 13 r²SCAN levels differed in VASP by 0.02 eV (2% of the gap), and 11 lay on average 0.57 eV over the RPA's, HSE06's 0.36 over, DD-PBE0's 0.04 under and HISS's 0.06 over (19, 12, 1 and 2% of G₀W₀'s gap). The correction for images puts its whole charge at the H, which by a model of two point charges lowers its level by about 0.02 eV.", "diffusion": "In six cells of different compositions, r²SCAN's search went on with more starts at every O and about 70% more hops, but within its limits on which minima it pairs. That moved the barrier by at most 0.04 eV (3%), and D at 300 °C by at most 0.4 of a decade. An anneal by a learned potential, of 32 ps at up to 900 K, then led to a deeper site in two, by 0.12 and 0.18 eV (9 and 15% of the barrier, and about a decade in D), or in all six, by up to 0.5, if changes that span the cell count. In 14 cells the lowest site and the two weightiest saddles were converged again in a cell eight times as large, in r²SCAN at the lower cutoff and with no new search. The heights of 27 saddles moved by 0.12 eV (root mean square; 9% of the mean barrier), and by up to 0.3, while 1 didn't converge. None of those cells was of lowered density. Some of a site's depth in a hybrid may be a gain of the film's that r²SCAN lacks. The remaining tests were of single hops in such films. At the full cutoff and with opposite finite differences, 12 hops' r²SCAN prefactors moved by 0.08 of a decade (root mean square; 20%), but the harmonic approximation itself wasn't tested. At the same structures, 31 r²SCAN barriers differed in VASP by 0.05 eV (root mean square; 6%). Against the RPA at the same structures, 36 barriers of defects with H were on average 12% lower in r²SCAN, and 7 to 8% in HSE06 and DD-PBE0, while HISS's scattered by 12%. For 24 of bare vacancies, the root mean square difference was 5% in HSE06 and DD-PBE0, 10% in r²SCAN and 14% in HISS."}, "lab_check": {"sites": "We found no measured thermodynamic level or formation energy of this defect in an amorphous film, so those and their trends with composition are unchecked. r²SCAN and HSE06 make H a shallow donor in crystalline ZnO, In₂O₃ and β-Ga₂O₃, as H or muonium is observed to be, while DD-PBE0 and HISS put its (+1/−1) level 0.3 eV under β-Ga₂O₃'s conduction edge. In dense amorphous InGaZnO₄ each method makes the lowest H⁺ stabler than the lowest H⁻ up to the conduction edge, in all eight cells, and in HSE06 no neutral atom was stable at any of 58 sites, as measured carriers and muons imply. A hydroxyl beside two trapped electrons, which was searched after that check, is stabler than the cell's lowest H⁺ at the edge in one of them in DD-PBE0 and HISS, and in none in r²SCAN or HSE06. With no bar set, H⁻'s filled level there (at the 50 or so sites where it stood out from the valence band) was on average 27% shallower in HSE06 than a measured state that grows with H but may be OH's, and 3 to 6% deeper in HISS and DD-PBE0. Five of hydrogen's harmonic wavenumbers in crystalline ZnO and In₂O₃ were 5.3% from measured ones in r²SCAN (root mean square, with the stretches' anharmonicity taken out), which just misses our bar of 5%. HSE06's gap of amorphous InGaZnO₄ is 21% under measured ones, and DD-PBE0's and HISS's are 8 to 9% over.", "diffusion": "For H⁺ in crystalline In₂O₃, HSE06's diffusivity at 450 °C was 6 times the measured one, within our bar of 30 times, but its activation energy was 44% (0.21 eV) too high, which misses our bar of 25%. In amorphous InGaZnO₄, HSE06's diffusivity (a geometric mean of eight cells) was off from four measured ones by a factor of 12 (from the logarithms' root mean square), within the bar of 30, being about 12 times too low at 100 °C and 19 times too high at 400. Its activation energy was 54% (0.44 eV) over the slope through those four, which misses the bar of 25%, and the other methods' were 46 to 68% over. The search was widened after the first comparison, in which HSE06 had a factor of 14 and 61%. The four are from one study, by way of a later paper's figure, of films rich in H whose ratio we took to be 1:1:1, and don't lie on one line: deuterium's slope up to 200 °C is 0.89 eV, and H's from 300 °C is 1.29. In crystalline ZnO, where we set no bar as measured slopes disagree, HSE06's diffusivity at 300 °C was about 85 times two measured ones, which traps may lower. Models of films' anneals and transistors' drift that were built on like calculations have missed their tests against measurements."}, "density_g/cm³": 6.15, "cells": 8, "the level (+1/−1) between a cell's lowest forms, with H⁻ alone at −1, from the conduction edge, in eV": {"cells": 8, "mean": {"r²SCAN": 1.09, "HSE06": 0.96, "DD-PBE0": 0.59, "HISS": 0.59, "HSE06, relaxed": 0.91}, "standard_deviation": {"r²SCAN": 0.12, "HSE06": 0.13, "DD-PBE0": 0.13, "HISS": 0.13, "HSE06, relaxed": 0.13}, "least": {"r²SCAN": 0.87, "HSE06": 0.71, "DD-PBE0": 0.33, "HISS": 0.3, "HSE06, relaxed": 0.66}, "most": {"r²SCAN": 1.27, "HSE06": 1.14, "DD-PBE0": 0.77, "HISS": 0.73, "HSE06, relaxed": 1.09}}, "the level (+1/−1) between a cell's lowest forms, with the lower of H⁻ and a hydroxyl beside two trapped electrons, from the conduction edge, in eV": {"cells": 8, "mean": {"r²SCAN": 0.78, "HSE06": 0.61, "DD-PBE0": 0.25, "HISS": 0.31, "HSE06, relaxed": 0.56}, "standard_deviation": {"r²SCAN": 0.15, "HSE06": 0.17, "DD-PBE0": 0.17, "HISS": 0.17, "HSE06, relaxed": 0.16}, "least": {"r²SCAN": 0.54, "HSE06": 0.35, "DD-PBE0": 0.0, "HISS": 0.11, "HSE06, relaxed": 0.31}, "most": {"r²SCAN": 1.02, "HSE06": 0.89, "DD-PBE0": 0.53, "HISS": 0.56, "HSE06, relaxed": 0.84}, "note": "In 3 of those cells it rests on a trap that is shallow in r²SCAN, and half or more of such forms ionised in a larger cell."}, "a cell's lowest formation energy at charge +1, with the Fermi level at the conduction edge, in eV": {"cells": 8, "mean": {"r²SCAN": -1.25, "HSE06": -1.14, "DD-PBE0": -0.78, "HISS": -0.87, "HSE06, relaxed": -1.09}, "standard_deviation": {"r²SCAN": 0.14, "HSE06": 0.15, "DD-PBE0": 0.15, "HISS": 0.17, "HSE06, relaxed": 0.14}, "least": {"r²SCAN": -1.4, "HSE06": -1.31, "DD-PBE0": -0.95, "HISS": -1.06, "HSE06, relaxed": -1.22}, "most": {"r²SCAN": -0.98, "HSE06": -0.88, "DD-PBE0": -0.52, "HISS": -0.6, "HSE06, relaxed": -0.84}}, "a cell's lowest formation energy at charge −1 as H⁻, with the Fermi level at the conduction edge, in eV": {"cells": 8, "mean": {"r²SCAN": 0.93, "HSE06": 0.77, "DD-PBE0": 0.39, "HISS": 0.32, "HSE06, relaxed": 0.73}, "standard_deviation": {"r²SCAN": 0.21, "HSE06": 0.2, "DD-PBE0": 0.19, "HISS": 0.18, "HSE06, relaxed": 0.2}, "least": {"r²SCAN": 0.6, "HSE06": 0.44, "DD-PBE0": 0.05, "HISS": -0.01, "HSE06, relaxed": 0.39}, "most": {"r²SCAN": 1.21, "HSE06": 1.04, "DD-PBE0": 0.65, "HISS": 0.53, "HSE06, relaxed": 0.99}}, "the long-range barrier at charge +1, in eV": {"cells": 8, "mean": {"r²SCAN": 1.19, "HSE06": 1.25, "DD-PBE0": 1.26, "HISS": 1.39, "HSE06, relaxed": 1.25}, "standard_deviation": {"r²SCAN": 0.15, "HSE06": 0.17, "DD-PBE0": 0.17, "HISS": 0.18, "HSE06, relaxed": 0.17}, "least": {"r²SCAN": 0.96, "HSE06": 1.02, "DD-PBE0": 1.02, "HISS": 1.14, "HSE06, relaxed": 1.01}, "most": {"r²SCAN": 1.4, "HSE06": 1.47, "DD-PBE0": 1.48, "HISS": 1.59, "HSE06, relaxed": 1.48}}, "D's activation energy from 100 to 400 °C, in eV": {"cells": 8, "mean": {"r²SCAN": 1.09, "HSE06": 1.15, "DD-PBE0": 1.16, "HISS": 1.28, "HSE06, relaxed": 1.15}, "standard_deviation": {"r²SCAN": 0.17, "HSE06": 0.2, "DD-PBE0": 0.2, "HISS": 0.21, "HSE06, relaxed": 0.2}, "least": {"r²SCAN": 0.87, "HSE06": 0.86, "DD-PBE0": 0.88, "HISS": 1.01, "HSE06, relaxed": 0.87}, "most": {"r²SCAN": 1.37, "HSE06": 1.46, "DD-PBE0": 1.48, "HISS": 1.54, "HSE06, relaxed": 1.48}}, "the formation energy at charge +1 at the top of the lowest way of hops across a cell, with the Fermi level at the conduction edge, in eV": {"cells": 8, "mean": {"r²SCAN": -0.07, "HSE06": 0.11, "DD-PBE0": 0.48, "HISS": 0.52, "HSE06, relaxed": 0.16}, "standard_deviation": {"r²SCAN": 0.09, "HSE06": 0.09, "DD-PBE0": 0.09, "HISS": 0.09, "HSE06, relaxed": 0.09}, "least": {"r²SCAN": -0.2, "HSE06": -0.05, "DD-PBE0": 0.3, "HISS": 0.33, "HSE06, relaxed": 0.0}, "most": {"r²SCAN": 0.05, "HSE06": 0.22, "DD-PBE0": 0.59, "HISS": 0.63, "HSE06, relaxed": 0.27}}, "log10 of D, in cm²/s, at 100 °C": {"cells": 8, "mean": {"r²SCAN": -16.3, "HSE06": -17.0, "DD-PBE0": -17.2, "HISS": -18.7, "HSE06, relaxed": -17.1}, "standard_deviation": {"r²SCAN": 1.6, "HSE06": 2.0, "DD-PBE0": 2.0, "HISS": 2.3, "HSE06, relaxed": 2.0}}, "log10 of D, in cm²/s, at 200 °C": {"cells": 8, "mean": {"r²SCAN": -13.2, "HSE06": -13.7, "DD-PBE0": -13.9, "HISS": -15.0, "HSE06, relaxed": -13.8}, "standard_deviation": {"r²SCAN": 1.1, "HSE06": 1.4, "DD-PBE0": 1.5, "HISS": 1.7, "HSE06, relaxed": 1.5}}, "log10 of D, in cm²/s, at 300 °C": {"cells": 8, "mean": {"r²SCAN": -11.2, "HSE06": -11.6, "DD-PBE0": -11.7, "HISS": -12.6, "HSE06, relaxed": -11.6}, "standard_deviation": {"r²SCAN": 0.8, "HSE06": 1.1, "DD-PBE0": 1.1, "HISS": 1.4, "HSE06, relaxed": 1.1}}, "log10 of D, in cm²/s, at 400 °C": {"cells": 8, "mean": {"r²SCAN": -9.8, "HSE06": -10.1, "DD-PBE0": -10.2, "HISS": -11.0, "HSE06, relaxed": -10.1}, "standard_deviation": {"r²SCAN": 0.6, "HSE06": 0.8, "DD-PBE0": 0.8, "HISS": 1.1, "HSE06, relaxed": 0.8}}, "log10 of D at the edge, in cm²/s, at 100 °C": {"cells": 8, "mean": {"r²SCAN": -16.3, "HSE06": -17.0, "DD-PBE0": -17.2, "HISS": -18.7, "HSE06, relaxed": -17.1}, "standard_deviation": {"r²SCAN": 1.6, "HSE06": 2.0, "DD-PBE0": 2.0, "HISS": 2.3, "HSE06, relaxed": 2.0}}, "log10 of D at the edge, in cm²/s, at 200 °C": {"cells": 8, "mean": {"r²SCAN": -13.2, "HSE06": -13.7, "DD-PBE0": -13.9, "HISS": -15.0, "HSE06, relaxed": -13.8}, "standard_deviation": {"r²SCAN": 1.1, "HSE06": 1.4, "DD-PBE0": 1.5, "HISS": 1.7, "HSE06, relaxed": 1.5}}, "log10 of D at the edge, in cm²/s, at 300 °C": {"cells": 8, "mean": {"r²SCAN": -11.2, "HSE06": -11.6, "DD-PBE0": -11.7, "HISS": -12.6, "HSE06, relaxed": -11.6}, "standard_deviation": {"r²SCAN": 0.8, "HSE06": 1.1, "DD-PBE0": 1.1, "HISS": 1.4, "HSE06, relaxed": 1.1}}, "log10 of D at the edge, in cm²/s, at 400 °C": {"cells": 8, "mean": {"r²SCAN": -9.8, "HSE06": -10.1, "DD-PBE0": -10.2, "HISS": -11.0, "HSE06, relaxed": -10.1}, "standard_deviation": {"r²SCAN": 0.6, "HSE06": 0.8, "DD-PBE0": 0.8, "HISS": 1.1, "HSE06, relaxed": 0.8}}, "r²SCAN's_energy_at_charge_+1,_over_its_cell's_mean,_by_the_metals_about_the_O_eV": {"In3": "-0.30, with a standard deviation of 0.24 over 49 sites", "In2Zn": "-0.28, with a standard deviation of 0.23 over 22 sites", "InGaZn": "-0.21, with a standard deviation of 0.35 over 66 sites", "In2Ga": "-0.14, with a standard deviation of 0.31 over 138 sites", "In2Zn2": "-0.05, with a standard deviation of 0.33 over 14 sites", "In3Zn": "-0.03, with a standard deviation of 0.33 over 62 sites", "InGa2": "0.07, with a standard deviation of 0.33 over 79 sites", "In4": "0.07, with a standard deviation of 0.31 over 40 sites", "Ga2Zn": "0.11, with a standard deviation of 0.30 over 25 sites", "In2GaZn": "0.12, with a standard deviation of 0.39 over 78 sites", "InGa2Zn": "0.12, with a standard deviation of 0.38 over 26 sites", "InGaZn2": "0.14, with a standard deviation of 0.49 over 22 sites", "In3Ga": "0.17, with a standard deviation of 0.33 over 86 sites", "Ga3": "0.27, with a standard deviation of 0.30 over 11 sites", "In2Ga2": "0.27, with a standard deviation of 0.38 over 48 sites"}}